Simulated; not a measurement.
{"formula": "RbBa2Mn2F11", "space_group": "I4/mmm", "property": "band gap", "method": {"name": "HSE06, without phonons or spin–orbit coupling", "program": "dft", "known_error": "In our tests on 44 magnetic insulators of 3d metals, HSE06 missed the measured gap, mostly an edge of absorption, by 0.7 eV on average, and was usually too wide."}, "notes": ["Whether the gap is direct is judged in the zone of the magnetic cell, which is twice as large as the crystal's primitive cell and folds its bands.", "Excitations within a partly filled d shell can absorb light far below this gap.", "The remaining notes are on the crystal's structure and ground state.", "r²SCAN+U can choose the wrong magnetic order, or give one to a crystal that really has none."], "structure": {"cell": {"a": 5.722, "c": 16.478}, "sites": [["Rb", "2a", 0, 0, 0], ["Ba", "4d", 0, 0.5, 0.25], ["Mn", "4e", 0, 0, 0.3795], ["F", "2b", 0, 0, 0.5], ["F", "4e", 0, 0, 0.2495], ["F", "16m", 0.2298, 0.2298, 0.3683]], "relaxed_in": "r²SCAN+U (U = 1.7 eV on Mn)", "starting_structure": "a calculated one, made by putting other elements into a structure from the Materials Project or the Crystallography Open Database and relaxing it with the learned potential PET-OMat"}, "values": {"band_gap_eV": 3.66, "gap_type": "indirect", "least_direct_gap_eV": 3.75, "sizes_of_the_largest_moments_within_atomic_spheres_μB": {"Mn": 3.29}}, "ground_state": {"method": "r²SCAN+U", "program": "dft", "energy_above_hull_meV_per_atom": 17, "band_gap_eV": 1.83, "magnetic_order": "antiferromagnetic"}, "run_times": {"this_property": ["HSE06 single point with band energies (32 atoms, 16 k-points, bands at 3 k-points, spin-polarised): 1.7 min on 16 vCPUs (Intel Xeon)."]}}